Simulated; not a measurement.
{"formula": "Sr2ZnSi2O7", "space_group": "P-42_1m", "property": "lattice thermal conductivity", "of": {"temperature_K": 300}, "method": {"name": "the phonons' Boltzmann equation with three-phonon, four-phonon and isotope scattering, and wave-like tunnelling between branches, on forces from r²SCAN", "program": "The DFT code, phono3py 4.13 and FourPhonon 1.3, with our own scripts for the force constants", "known_error": "In our test of r²SCAN near 300 K on 44 crystals that are bonded in three dimensions, it lay typically 13% above single crystals' measured values and 50% above polycrystals', and one in ten was off by a factor of 2."}, "notes": ["The crystal is taken as perfectly ordered, and any mixing of its elements on one kind of site, as in a solid solution, would usually lower the conductivity, and greatly if their masses differ widely.", "The conductivity is a mean over directions, for the perfect lattice as it is at 0 K, whether or not that survives to this temperature.", "The force constants were fitted to the forces in 58 randomly displaced supercells, with Born charges found by perturbation theory with r²SCAN.", "The strongest bonds set the cubic forces' share, which says little of a loosely held atom.", "The carriers' medians are weighted by the heat that each mode carries, and that of the free path needn't be the product of the other two. These medians follow whichever modes still carry the heat, so more scattering can raise them.", "Branches are counted from the lowest at each wavevector.", "The phonons' mesh has 225 wavevectors, and a listed mode's share of the heat is that of all its equivalent wavevectors together. The modes nearest Γ also stand for the longer waves that the mesh misses, so their shares, and those of the lowest frequencies, depend on the mesh.", "Tunnelling between branches is in the conductivity, and is left out of the shares of the heat and of the medians.", "The grains' walls are taken to scatter every phonon. The values by axis within one grain have the bulk crystal's tunnelling.", "An element's sites are numbered in the order in which the structure lists them.", "Wavevectors q are in the reciprocal axes of the conventional cell.", "The remaining notes are on the crystal's structure and ground state.", "The gap in r²SCAN is typically 20 to 30% too narrow, by our tests."], "structure": {"cell": {"a": 8.002, "c": 5.169}, "sites": [["Sr", "4e", 0.1655, 0.6655, 0.4931], ["Zn", "2a", 0, 0, 0], ["Si", "4e", 0.3613, 0.8613, 0.0529], ["O", "2c", 0, 0.5, 0.8393], ["O", "4e", 0.3603, 0.8603, 0.7432], ["O", "8f", 0.0799, 0.1903, 0.8012]], "relaxed_in": "r²SCAN", "starting_structure": "a calculated one from the Materials Project"}, "values": {"conductivity_W_per_m_K": 2.4, "conductivity_by_axis_W_per_m_K": {"a": 2.5, "b": 2.5, "c": 2.1}, "isotopically_pure_conductivity_W_per_m_K": 2.4, "conductivity_in_100_nm_grains_W_per_m_K": 1.7, "conductivity_by_axis_within_one_100_nm_grain_W_per_m_K": {"a": 1.8, "b": 1.8, "c": 1.5}, "frequency_below_which_heat_is_carried_in_100_nm_grains_cm-1": {"50%": 60, "90%": 197}, "percent_of_heat_by_the_lowest_three_branches_in_100_nm_grains": 69, "lattice_thermal_diffusivity_mm2_per_s": 1.1, "isochoric_heat_capacity_MJ_per_m3_K": 2.14, "heat_carriers": {"median_free_path_nm": 37, "median_speed_km_per_s": 3.1, "median_lifetime_ps": 12, "percent_of_heat_capacity_that_carries_half_the_heat": 0.34}, "frequency_below_which_heat_is_carried_cm-1": {"50%": 47, "90%": 160}, "percent_of_heat_by_frequency_cm-1": {"0 to 50": 49, "50 to 75": 29, "75 to 100": 5, "100 to 125": 4, "125 to 150": 2, "150 to 175": 2, "175 to 200": 2, "200 to 225": 1, "225 to 250": 1, "over 250": 5}, "percent_of_heat_by_branch": {"1": 23, "2": 36, "3": 20, "4": 3, "5": 0, "6": 1, "7 to 72": 17}, "modes_that_carry_the_most_heat": [{"branch": 2, "at": "q = (1/5, 0, 0)", "equivalent_wavevectors": 4, "frequency_cm-1": 31, "speed_km_per_s": 3.5, "lifetime_ps": 54, "percent_of_heat": 14.8}, {"branch": 1, "at": "q = (1/5, 0, 1/9)", "equivalent_wavevectors": 8, "frequency_cm-1": 36, "speed_km_per_s": 3.1, "lifetime_ps": 27, "percent_of_heat": 9.0}, {"branch": 3, "at": "q = (1/5, 0, 0)", "equivalent_wavevectors": 4, "frequency_cm-1": 50, "speed_km_per_s": 5.4, "lifetime_ps": 12, "percent_of_heat": 7.8}, {"branch": 3, "at": "q = (0, 0, 1/9)", "equivalent_wavevectors": 2, "frequency_cm-1": 44, "speed_km_per_s": 5.9, "lifetime_ps": 19, "percent_of_heat": 5.8}, {"branch": 2, "at": "q = (1/5, 0, 1/9)", "equivalent_wavevectors": 8, "frequency_cm-1": 38, "speed_km_per_s": 3.3, "lifetime_ps": 13, "percent_of_heat": 5.1}, {"branch": 2, "at": "q = (1/5, 1/5, 1/9)", "equivalent_wavevectors": 8, "frequency_cm-1": 46, "speed_km_per_s": 3.0, "lifetime_ps": 12, "percent_of_heat": 3.6}, {"branch": 1, "at": "q = (1/5, 1/5, 0)", "equivalent_wavevectors": 4, "frequency_cm-1": 37, "speed_km_per_s": 2.9, "lifetime_ps": 20, "percent_of_heat": 3.1}, {"branch": 3, "at": "q = (1/5, 1/5, 0)", "equivalent_wavevectors": 4, "frequency_cm-1": 72, "speed_km_per_s": 4.8, "lifetime_ps": 6.9, "percent_of_heat": 2.8}], "heat_capacity_weighted_anharmonic_linewidth_percent_of_frequency": 3.3, "cubic_forces_at_classical_thermal_displacements_percent_of_harmonic": 14, "four_phonon_percent_of_heat_carrying_phonons_scattering": 10, "tunnelling_percent_of_conductivity": 16}, "ground_state": {"method": "r²SCAN", "program": "dft", "energy_above_hull_meV_per_atom": 0, "magnetic_order": "none"}, "notes_on_the_results": {"notes": ["The conductivity would be 10% higher without four-phonon scattering, and unchanged in the relaxation-time approximation.", "Our own correction for the longest sound waves, which phono3py's mesh samples poorly, gives 19% of the conductivity.", "Tunnelling isn't calculated again for the mean values without four-phonon scattering, with one isotope of each element and in grains, but is held at 0.37 W/(m K).", "By the fitted force constants, the lowest optical mode at Γ is 75 cm⁻¹, moving the atoms mostly perpendicular to c, with 90% of its kinetic energy on Sr; and the lowest mode of the waves that double the cell, at X, is 60 cm⁻¹, with 45% of its kinetic energy on Sr, 30% on O (18% on O3), 15% on Zn and 10% on Si.", "A separate calculation of its harmonic spectrum, by frozen waves, found no imaginary mode at its own wavevectors."]}, "run_times": {"this_property": ["Drawing of randomly displaced supercells: 2 s on 4 vCPUs (AMD EPYC).", "r²SCAN single point, 62 runs: from 9 s (96 atoms, 2 k-points) to 50 s (120 atoms, 2×2×2 k-mesh) on 16 vCPUs (AMD EPYC), summing to 16 min.", "r²SCAN DFPT permittivity and Born charges with their ground state (24 atoms, 24 k-points, further k-points of its own for the field's response): 17 s on 16 vCPUs (AMD EPYC).", "phono3py and FourPhonon, phonon Boltzmann transport with three-phonon scattering and randomly sampled four-phonon processes, after a fit of force constants to given forces (24 atoms, 225 three-phonon q-points): 3.2 min on 16 vCPUs (AMD EPYC).", "Together these used 5.3 vCPU-hours."]}}